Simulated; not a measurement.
{"material": "amorphous Si₂₉Te₃₉S₃₂", "nominal_atomic_percent": {"S": 32.0, "Si": 29.0, "Te": 39.0}, "how_its_cells_were_made": "A learned potential (a NEP) cooled 6 melts of about 100 atoms (starting temperature 1200 K) at 0.7 K/ps, under 0.3 GPa, and another, PET-MAD, annealed them. VASP, in r²SCAN+rVV10 without spin, then relaxed each glass's atoms and volume at 0 K. The melts were cooled under a load, which was chosen to bring six trial glasses near their measured densities. So fast a quench leaves more disorder than a real glass has, and the composition may really crystallise or unmix.", "cell": "Number 6 of 6. One cell's values scatter about the glass's.", "atoms_in_the_cell": {"S": 32, "Si": 29, "Te": 39}, "structure": {"method": "A learned potential's quench, last relaxed in r²SCAN+rVV10 by our DFT code.", "cubic_cell_side_angstrom": 14.826, "positions_angstrom": {"S": [[0.39, 3.62, 8.72], [9.37, 4.83, 1.13], [6.07, 4.14, 2.53], [3.93, 12.87, 4.47], [0.13, 14.63, 14.1], [4.05, 7.1, 4.12], [12.09, 3.61, 9.71], [2.12, 9.4, 0.3], [10.44, 13.06, 4.5], [7.77, 10.46, 11.5], [10.61, 2.47, 12.36], [2.4, 10.12, 3.91], [6.63, 7.13, 0.82], [14.34, 2.79, 12.23], [1.79, 9.6, 11.88], [9.45, 10.04, 5.97], [2.59, 12.54, 14.52], [11.86, 7.99, 11.43], [8.35, 12.35, 14.48], [14.13, 11.24, 13.66], [12.79, 10.34, 4.55], [9.33, 7.55, 13.72], [9.33, 5.56, 11.03], [14.25, 7.78, 14.07], [5.25, 9.36, 13.21], [0.07, 12.33, 2.04], [12.17, 5.33, 13.3], [14.75, 6.18, 10.84], [5.24, 9.86, 6.22], [10.46, 12.17, 9.1], [10.86, 11.43, 12.64], [2.15, 14.24, 11.41]], "Si": [[12.47, 2.25, 11.31], [4.18, 13.67, 11.0], [5.0, 7.71, 5.93], [8.77, 11.82, 4.98], [3.55, 6.78, 7.51], [2.19, 14.4, 13.55], [0.48, 12.65, 14.81], [10.65, 6.53, 12.4], [0.51, 4.1, 10.83], [3.17, 8.86, 13.34], [5.76, 11.04, 11.98], [13.05, 13.44, 2.27], [8.1, 4.74, 2.88], [0.58, 9.53, 13.65], [2.12, 8.07, 4.43], [10.45, 11.97, 14.69], [6.01, 13.13, 4.14], [8.14, 6.02, 14.64], [10.49, 14.18, 9.82], [12.27, 11.8, 7.98], [3.56, 10.98, 5.45], [2.43, 2.95, 8.8], [8.83, 12.07, 12.41], [11.56, 10.31, 6.29], [10.17, 3.65, 10.63], [5.59, 5.24, 0.74], [11.77, 11.81, 3.36], [11.27, 3.75, 4.24], [13.38, 6.82, 12.38]], "Te": [[10.22, 0.96, 7.87], [4.16, 7.39, 9.84], [13.74, 10.05, 9.04], [12.3, 2.75, 2.09], [12.73, 14.59, 10.98], [5.55, 13.31, 13.09], [4.02, 4.15, 7.12], [12.69, 3.19, 6.18], [2.06, 2.46, 5.48], [5.21, 0.6, 9.49], [1.38, 7.75, 6.86], [7.2, 6.53, 6.36], [2.84, 0.57, 8.06], [8.44, 14.31, 11.26], [8.42, 2.66, 9.1], [6.09, 0.58, 2.99], [8.88, 2.99, 4.5], [1.19, 4.1, 3.52], [3.51, 1.11, 2.18], [13.59, 13.95, 7.64], [2.95, 3.49, 11.18], [7.27, 13.32, 6.32], [0.25, 7.5, 2.94], [11.42, 6.3, 4.06], [6.01, 5.41, 9.24], [14.07, 5.5, 4.98], [2.07, 11.7, 7.36], [13.88, 0.82, 3.23], [3.63, 1.5, 14.28], [3.16, 6.36, 13.06], [12.2, 8.22, 7.58], [6.69, 4.38, 13.42], [4.44, 11.41, 9.88], [0.46, 13.18, 5.61], [8.42, 7.08, 3.83], [7.29, 11.25, 3.03], [3.12, 5.53, 0.83], [11.56, 14.15, 0.39], [10.94, 10.22, 1.58]]}}, "density": {"method": "The volume that VASP's r²SCAN+rVV10 gave after the learned potential's quench.", "known_error": "It was about 4% under the measured density in 32 chalcogenide glasses and films.", "g_per_cm3": 3.47}, "thermal_conductivity": {"method": "Calculated by the harmonic theory of Allen and Feldman, in r²SCAN+rVV10 without spin, by our plane-wave PAW DFT code. That relaxed the cell's atoms again at its volume, to 0.003 eV/Å, and found its force constants by perturbation theory, at 300 eV and Γ. They were interpolated to 4×4×4 wavevectors, with the long-ranged forces of the Born charges. A mode's diffusivity sums its couplings to the others by the heat flux, and we gave that sum's delta function a Gaussian's standard deviation of 0.53 meV, which is four spacings of the lower half of the modes. The modes have Bose–Einstein statistics, and the structure is frozen at every temperature. Anharmonicity, the long free paths of sound waves, any electrons' heat and a film's interfaces are left out.", "known_error": "It usually reads low, and it failed its check on changes. For about 35 chalcogenide glasses and films at room temperature, it gave a median of about 0.75 of the measured value, and 0.6 to 1.15 for eight in ten. Most bulk selenides read about 0.7, as did Ge₂Sb₂Te₅, the best-measured film, while one laboratory's films and two Te-rich glasses mostly read high. It followed the changes among bulk Ge–Ga–Se glasses, but among like tellurides it did worse than assuming none. Other temperatures are unchecked, and many such glasses soften or crystallise below 600 K.", "at_300_k_w_per_m_k": 0.125, "along_x_y_and_z_at_300_k_w_per_m_k": [0.155, 0.111, 0.108], "by_temperature_w_per_m_k": {"100 K": 0.107, "150 K": 0.115, "200 K": 0.12, "250 K": 0.123, "300 K": 0.125, "400 K": 0.127, "500 K": 0.128, "600 K": 0.128}}, "dielectric_response": {"method": "Perturbation theory in r²SCAN+rVV10 by our DFT code, on one shifted k-point, with the ions' part from the harmonic modes at Γ. One soft mode can dominate that part in a cell.", "known_error": "These weren't checked against measurements, and defect levels in a quenched cell's gap can inflate them. In 99 chalcogenide cells the electronic constant was a median 6% above that of a method in VASP, and the static one 9%.", "electronic_dielectric_constant": 6.46, "static_dielectric_constant": 9.52, "mean_born_charges_e": {"S": -1.52, "Si": 2.31, "Te": -0.46}}, "run_times": ["r²SCAN+rVV10 relaxation, perturbation theory with a field and Allen–Feldman sums in our DFT code (100 atoms): 669 s on 16 vCPUs (AMD EPYC)."]}